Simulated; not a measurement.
{"formula": "Sr2Sc2Si2O", "space_group": "I4/mmm", "property": "core-level shift in X-ray photoemission", "of": {"line": "Si 2p", "reference": "silicon, in space group 227"}, "method": {"name": "r²SCAN without spin–orbit coupling, with a core electron lifted to the Fermi level on one atom in a supercell of 63 atoms, and the valence electrons relaxed (ΔSCF). Our own script subtracts the reference crystal's result", "program": "VASP 6.6.1, with our DFT code and pydefect 0.10.1 for a charged supercell's images", "known_error": "In our tests on 43 lines of metals it missed the measured shifts by 0.3 eV on average, and Pd's and Pt's in intermetallics were about 0.6 too high."}, "notes": ["The reference is counted from its valence band's top, so the shift is higher than it would be from its Fermi level, by up to its gap. The reference's hole is corrected for its periodic images, and that is subtracted with it.", "A positive shift is a higher binding energy than the reference's. The initial-state part is from the level's depth in the ground state, and the screening part is positive where the hole is screened less well than in the reference. Satellites, vibrations and surfaces are left out.", "The level's depth is from the crystal's own cell, and the screening part from two runs of the supercell with the same settings, with the hole and without. There the hole's atom is a species of its own, and the others may have softer PAW files.", "The reference was calculated at its measured structure."], "caution": "The crystal's structure or ground state is in some doubt; see the notes after the results.", "structure": {"cell": {"a": 4.388, "c": 16.301}, "sites": [["Sr", "4e", 0, 0, 0.17], ["Sc", "4c", 0, 0.5, 0], ["Si", "4e", 0, 0, 0.3839], ["O", "2a", 0, 0, 0]], "relaxed_in": "r²SCAN", "starting_structure": "a guess, made by putting other elements into another crystal's structure, and relaxing or resizing it with learned potentials"}, "values": {"binding_energy_from_the_fermi_level_eV": 97.63, "binding_energy_shift_eV": -1.16, "initial_state_part_eV": -0.78, "screening_part_eV": -0.38, "counted_from": "the Fermi level", "reference_counted_from": "the valence band's top"}, "ground_state": {"method": "r²SCAN", "program": "our DFT code", "energy_above_hull_meV_per_atom": 0, "magnetic_order": "none"}, "notes_on_the_results": {"notes": ["The remaining notes are on the crystal's structure and ground state.", "The ground state's bands, in r²SCAN, touch or overlap only slightly, and that functional can close a real gap."]}, "run_times": {"this_property": ["Our DFT code, r²SCAN DFPT permittivity and Born charges with their ground state (2 atoms, 9×9×9 k-mesh, further k-points of its own for the field's response): 3 s on 4 vCPUs (AMD EPYC).", "pydefect, image-charge correction: 2 s on 4 vCPUs (AMD EPYC).", "Its runs, timed or not, include those on its reference."]}}